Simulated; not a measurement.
{"formula": "PtGaO2", "space_group": "R-3m", "property": "plasma frequency and Fermi velocity", "method": {"name": "r²SCAN", "program": "The DFT code and BoltzTraP2 26.3.1", "known_error": "In our tests on 28 metals, its plasma frequencies missed the measured ones by 13% in the median and were mostly too high, most of all in the magnets Fe and FeSn, at 1.7 and 2.6 times the measured."}, "notes": ["BoltzTraP2 interpolated the bands from 3266 irreducible k-points. The sums over the Fermi surface are at 300 K, without spin–orbit coupling. The plasma frequency is Drude's, unscreened. All electrons are taken to have one mean free path λ, which isn't calculated. Correlations that make electrons heavier are left out."], "structure": {"cell": {"a": 2.912, "c": 18.305}, "sites": [["Pt", "3a", 0, 0, 0], ["Ga", "3b", 0, 0, 0.5], ["O", "6c", 0, 0, 0.1111]], "relaxed_in": "r²SCAN", "starting_structure": "a calculated one from the Alexandria database"}, "values": {"plasma_frequency_eV": 4.56, "rms_fermi_velocity_1e5_m_per_s": 9.03, "resistivity_times_mean_free_path_1e-16_ohm_m2": 22.8, "lowest_plasma_frequency_eV": 0.49, "highest_plasma_frequency_eV": 5.57, "resistivity_times_mean_free_path_along_best_axis_1e-16_ohm_m2": 15.3, "resistivity_times_mean_free_path_along_worst_axis_1e-16_ohm_m2": null}, "ground_state": {"method": "r²SCAN", "program": "dft", "energy_above_hull_meV_per_atom": 32, "magnetic_order": "none"}, "notes_on_the_results": {"notes": ["The plasma frequency is 5.57 eV in the ab plane and 0.49 along c, with a root mean square of 4.56. On their own k-mesh, these sums have 0.11 states per eV and atom at the Fermi level.", "The resistivity times λ is 15.3 × 10⁻¹⁶ Ω m² in the ab plane and 2100 along c, with a harmonic mean of 22.8. A product of over 999 isn't given as a value, since it is only rough, and the k-mesh's noise can make it far too low."]}, "run_times": {"this_property": ["r²SCAN single point with band energies, 5 runs (4 atoms, 1,323 k-points): from 9 s (bands at 198 k-points) to 11 s (bands at 320 k-points) on 4 vCPUs (AMD EPYC), summing to 50 s.", "r²SCAN single point with band energies, 2 runs (4 atoms, 1,323 k-points): 7 s (bands at 1,456 k-points) and 10 s (bands at 3,266 k-points) on 16 vCPUs (AMD EPYC).", "BoltzTraP2, band interpolation and Boltzmann transport, 3 runs (4 atoms, 2 bands): from 6 s (198 irreducible k-points) to 19 s (1,456 irreducible k-points) on 4 vCPUs, summing to 32 s.", "BoltzTraP2, band interpolation and Boltzmann transport (4 atoms, 2 bands, 3,266 irreducible k-points): 34 s on 32 vCPUs (AMD EPYC).", "Together these used 28 vCPU-minutes."]}}